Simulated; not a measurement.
{"formula": "Ca3SiO5", "space_group": "R3m", "property": "electric field gradients and quadrupole couplings", "method": {"name": "r²SCAN", "program": "dft", "known_error": "In our tests on 74 crystals, 83 quadrupole couplings of various elements lay typically 10% from the measured ones, and within 25% four times in five, though small ones can be far off."}, "notes": ["The gradients are for atoms at rest. Vzz is the tensor's principal value of largest size. A coupling is the size of eQVzz/h, for the isotope's tabulated quadrupole moment Q (Stone, IAEA, INDC(NDS)-0833, 2021). A site's number counts its element's sites in the structure's order.", "The remaining notes are on the crystal's structure and ground state.", "The gap in r²SCAN is typically 20 to 30% too narrow, by our tests."], "structure": {"cell": {"a": 7.119, "c": 25.142}, "sites": [["Ca", "9b", 0.1504, 0.8496, 0], ["Ca", "9b", 0.1663, 0.8337, 0.7769], ["Ca", "9b", 0.1829, 0.8171, 0.5547], ["Si", "3a", 0, 0, 0.2239], ["Si", "3a", 0, 0, 0.4379], ["Si", "3a", 0, 0, 0.6587], ["O", "3a", 0, 0, 0.059], ["O", "3a", 0, 0, 0.1595], ["O", "3a", 0, 0, 0.3721], ["O", "3a", 0, 0, 0.5928], ["O", "3a", 0, 0, 0.8294], ["O", "3a", 0, 0, 0.945], ["O", "9b", 0.1239, 0.8761, 0.6816], ["O", "9b", 0.125, 0.875, 0.4599], ["O", "9b", 0.208, 0.792, 0.9109]], "relaxed_in": "r²SCAN", "starting_structure": "a calculated one from the Materials Project"}, "values": {"sites": {"Ca1": {"Vzz_1e21_V_per_m2": -1.61, "asymmetry": 0.42, "isotope": "43Ca", "quadrupole_coupling_size_MHz": 1.59, "highest_NQR_line_MHz": 0.335}, "Ca2": {"Vzz_1e21_V_per_m2": -3.33, "asymmetry": 0.45, "isotope": "43Ca", "quadrupole_coupling_size_MHz": 3.28, "highest_NQR_line_MHz": 0.689}, "Ca3": {"Vzz_1e21_V_per_m2": -1.98, "asymmetry": 0.02, "isotope": "43Ca", "quadrupole_coupling_size_MHz": 1.96, "highest_NQR_line_MHz": 0.419}, "Si1": {"Vzz_1e21_V_per_m2": -0.192, "asymmetry": 0.0}, "Si2": {"Vzz_1e21_V_per_m2": 0.35, "asymmetry": 0.0}, "Si3": {"Vzz_1e21_V_per_m2": 0.31, "asymmetry": 0.0}, "O1": {"Vzz_1e21_V_per_m2": -3.68, "asymmetry": 0.0, "Vzz_axis": "along c (towards a neighbouring O)", "isotope": "17O", "quadrupole_coupling_size_MHz": 2.28, "highest_NQR_line_MHz": 0.683}, "O2": {"Vzz_1e21_V_per_m2": 1.38, "asymmetry": 0.0, "Vzz_axis": "along c (towards a neighbouring Si)", "isotope": "17O", "quadrupole_coupling_size_MHz": 0.857, "highest_NQR_line_MHz": 0.257}, "O3": {"Vzz_1e21_V_per_m2": 4.33, "asymmetry": 0.0, "Vzz_axis": "along c (towards a neighbouring Si)", "isotope": "17O", "quadrupole_coupling_size_MHz": 2.68, "highest_NQR_line_MHz": 0.804}, "O4": {"Vzz_1e21_V_per_m2": 4.45, "asymmetry": 0.0, "Vzz_axis": "along c (towards a neighbouring Si)", "isotope": "17O", "quadrupole_coupling_size_MHz": 2.75, "highest_NQR_line_MHz": 0.826}, "O5": {"Vzz_1e21_V_per_m2": 0.49, "asymmetry": 0.0, "Vzz_axis": "along c", "isotope": "17O", "quadrupole_coupling_size_MHz": 0.302, "highest_NQR_line_MHz": 0.09}, "O6": {"Vzz_1e21_V_per_m2": -0.69, "asymmetry": 0.0, "Vzz_axis": "along c", "isotope": "17O", "quadrupole_coupling_size_MHz": 0.425, "highest_NQR_line_MHz": 0.128}, "O7": {"Vzz_1e21_V_per_m2": 3.48, "asymmetry": 0.3, "Vzz_axis": "towards a neighbouring Si", "isotope": "17O", "quadrupole_coupling_size_MHz": 2.16, "highest_NQR_line_MHz": 0.636}, "O8": {"Vzz_1e21_V_per_m2": 2.93, "asymmetry": 0.18, "Vzz_axis": "towards a neighbouring Si", "isotope": "17O", "quadrupole_coupling_size_MHz": 1.81, "highest_NQR_line_MHz": 0.54}, "O9": {"Vzz_1e21_V_per_m2": 2.84, "asymmetry": 0.01, "Vzz_axis": "towards a neighbouring Si", "isotope": "17O", "quadrupole_coupling_size_MHz": 1.76, "highest_NQR_line_MHz": 0.528}}}, "ground_state": {"method": "r²SCAN", "program": "dft", "energy_above_hull_meV_per_atom": 52, "magnetic_order": "none"}, "notes_on_the_results": {"notes": ["By Löwdin's projections, O1's p orbital along the axis of Vzz holds 1.72 electrons, and the two across it 1.68 each on average; O3's p orbital along the axis of Vzz holds 1.64 electrons, and the two across it 1.76 each on average; O4's p orbital along the axis of Vzz holds 1.64 electrons, and the two across it 1.76 each on average. These counts move charge from anions to cations, so they compare only between sites with like neighbours, and to about 0.03 electron. So small an imbalance says little about the gradient.", "The remaining notes are on the crystal's structure and ground state.", "Another structure of this formula, one from the Materials Project in space group P-1, lies 36 meV per atom below the crystal."]}, "run_times": {"this_property": ["r²SCAN single point with electric field gradients (27 atoms, 128 k-points): 10 s on 16 vCPUs (Intel Xeon).", "r²SCAN single point (27 atoms, 128 k-points): 20 s on 16 vCPUs (AMD EPYC).", "Together these used 8.0 vCPU-minutes."]}}